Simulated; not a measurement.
{"formula": "Mg2RhPd", "space_group": "Fm-3m", "property": "pair of antisites", "of": {"defect": "Pd and Rh on each other's sites", "charge": 0}, "method": {"name": "r²SCAN supercell, relaxed in a fixed cell", "program": "dft", "known_error": "It wasn't checked against measurement; in our tests larger cells changed it by up to 0.52 eV, and may change it by more where the two atoms aren't neighbours or leave their sites."}, "notes": ["Two nearby atoms of unlike elements, from among Mg, Pd and Rh, were exchanged in a supercell of 64 atoms that repeats every 10.8 Å, and all atoms were relaxed in the fixed cell."], "values": {"energy_to_exchange_two_nearby_atoms_eV": 0.02}, "structure": {"cell": {"a": 6.226}, "sites": [["Mg", "8c", 0.25, 0.25, 0.25], ["Rh", "4a", 0, 0, 0], ["Pd", "4b", 0.5, 0.5, 0.5]], "relaxed_in": "r²SCAN", "starting_structure": "a calculated one from the Open Quantum Materials Database"}, "ground_state": {"method": "r²SCAN", "program": "dft", "energy_above_hull_meV_per_atom": 0, "magnetic_order": "none"}, "notes_on_the_results": {"notes": ["The cheapest pair is Pd–Rh (3.11 Å), whose exchange takes 0.02 eV.", "The mean distance to the atoms that were nearest to each site goes from 2.70 to 2.67 Å with Rh on Pd's site (8 Mg) and from 2.70 to 2.72 Å with Pd on Rh's site (8 Mg).", "A learned potential (PET-OMat) gave DFT its first guess, and found no other low minimum by pushing the atoms around this pair, leaving aside any in which it goes back. Further pairs were relaxed only with that potential, which puts Mg–Pd (2.70 Å) and Mg–Rh (2.70 Å) higher, though it can misrank them."]}, "run_times": {"this_property": ["The learned potential PET-OMat, relaxations of a supercell with an antisite pair (64 atoms, 3 defect positions): 16 s on 16 vCPUs (Intel Xeon).", "r²SCAN relaxation in a fixed cell, 2 runs (64 atoms, 3×3×3 k-mesh): 32 s (2 steps) and 33 s (3 steps) on 16 vCPUs (Intel Xeon).", "r²SCAN single point, 3 runs (64 atoms): from 1.9 min (3×3×3 k-mesh, spin-polarised) to 2.0 min (6×6×6 k-mesh) on 16 vCPUs (Intel Xeon), summing to 5.9 min.", "r²SCAN single point, 2 runs (4 atoms): 6 s (432 k-points) and 11 s (3,456 k-points) on 4 vCPUs (Intel Xeon).", "Together these used 1.9 vCPU-hours.", "Its runs, timed or not, include those on the perfect crystal."]}}